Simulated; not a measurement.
{"formula": "Rb3Pb2NpSe6", "space_group": "C2/m", "property": "orbital make-up of the electronic states", "method": {"name": "r²SCAN+rVV10, with Löwdin's projections of the states", "program": "our DFT code", "known_error": "In our tests on 61 crystals, our DFT code and VASP agreed within 0.05 eV on a centre and 1 point on a share nine times in ten, but another choice of orbitals often changes a share by 10 to 60% of itself, and typically moves a centre by 0.1 eV, or by 0.3 for an early metal's d and 0.7 for a metal's p."}, "notes": ["Our DFT code projects the states on free atoms' orbitals, made orthogonal by Löwdin's method, and our own script averages over energy, so counts and shares are approximate.", "A shell's centre is the mean energy of the middle 80% of its filled states, over all its element's atoms, and its marks are the means around their 10% and 90% points. Its count includes its share of the bonds, so a formally empty shell has one too.", "Energies are from the Fermi level, and states are counted down to −12 eV, or −17 for Rb 4p, Pb 6s, Pb 6p, Np 6d and Se 4p. A shell may have gaps between its marks, so its centre is a mean and needn't be a level. Weight in a distant band can pull a mark far out, and the centre too.", "In reality the 5f states of Np are much changed by spin–orbit coupling and by correlation, which are left out, so their figures are only a rough guide.", "Densities of states are of both spins, and are converged to about 5%, except beside narrow peaks and in dips. Those at the Fermi level are averaged over about 0.1 eV, so beside a steep edge they take in its tail.", "The empty d shell of Rb isn't projected on, though those of Ca, Sr and Ba are. So the other atoms' figures take in part of that weight, and can read up to about a fifth higher than they would beside one of those three.", "The rest of the states lies in shells that aren't named, such as most elements' outer s, or in no orbital, as between the atoms. Most metals' empty p shells aren't projected on, so their neighbours' counts and shares take in part of that weight.", "The d shell of Np is wide enough to take in part of the neighbours' states, so its weight in the filled states and at the Fermi level can be too high.", "These states are calculated without spin–orbit coupling, which would split Pb 6p, Rb 4p and Se 4p.", "The remaining notes are on the crystal's structure and ground state.", "A partly filled 5f shell has several states in r²SCAN, and a calculation can end in one that is up to 0.1 eV per atom above the lowest, with another gap and another ranking of the magnetic orders.", "The ground state's moments on neptunium are the spins alone, without the orbital moments that spin–orbit coupling brings. The real moments on neptunium, and their order, may be quite different, or they may vanish.", "r²SCAN+rVV10 can give a metal moments that are too large, or that the real one lacks, and can choose the wrong order."], "caution": "The crystal's structure or ground state is in some doubt; see the notes after the results.", "structure": {"cell": {"a": 7.52, "b": 13.012, "c": 8.216, "beta": 107.68}, "sites": [["Rb", "2a", 0, 0, 0], ["Rb", "4g", 0, 0.3246, 0], ["Pb", "4h", 0, 0.1654, 0.5], ["Np", "2d", 0, 0.5, 0.5], ["Se", "4i", 0.2579, 0, 0.7041], ["Se", "8j", 0.2223, 0.3442, 0.7006]], "relaxed_in": "r²SCAN+rVV10", "starting_structure": "a calculated one from the Alexandria database"}, "values": {"filled_shells": {"Rb 4p": {"electrons_per_atom": 6.0, "centre_eV": -10.69, "lower_mark_eV": -11.1, "upper_mark_eV": -10.5}, "Pb 6s": {"electrons_per_atom": 1.9, "centre_eV": -6.77, "lower_mark_eV": -9.0, "upper_mark_eV": -0.9}, "Pb 6p": {"electrons_per_atom": 1.6, "centre_eV": null, "lower_mark_eV": null, "upper_mark_eV": -1.5}, "Np 6d": {"electrons_per_atom": 2.4, "centre_eV": null, "lower_mark_eV": null, "upper_mark_eV": -0.8}, "Np 5f": {"electrons_per_atom": 3.9, "centre_eV": -0.77, "lower_mark_eV": -1.5, "upper_mark_eV": -0.2}, "Se 4p": {"electrons_per_atom": 4.7, "centre_eV": -1.6, "lower_mark_eV": -3.2, "upper_mark_eV": -0.6}}, "states_at_the_fermi_level_per_eV_per_atom": 0.31, "mean_states_per_eV_per_atom_in_ranges_from_the_fermi_level": {"−1.5 to 0 eV": 1.12, "−0.3 to 0 eV": 0.54, "0 to 0.3 eV": 0.21, "0 to 1.5 eV": 0.22}, "shares_at_the_fermi_level_percent": {"Se 4p": 64, "Np 5f": 17, "Pb 6s": 14, "Np 6d": 2, "Pb 6p": 1, "the rest": 2}, "states_at_the_fermi_level_per_eV_per_atom_of_its_element": {"Pb 6s": 0.25, "Pb 6p": 0.02, "Np 6d": 0.091, "Np 5f": 0.61, "Se 4p": 0.39}}, "ground_state": {"method": "r²SCAN+rVV10", "program": "our DFT code", "energy_above_hull_meV_per_atom": 0, "magnetic_order": "ferromagnetic", "kind_of_order_is_decided_in_this_method": false}, "notes_on_the_results": {"notes": ["Part of Pb 6p lies far down, among the s bands, which pull its lower mark down to −11.7 eV, and can pull its centre too, which comes out at −3.37 eV, so neither is given as a value.", "Part of Np 6d lies far down, among the s bands, which pull its lower mark down to −12.0 eV, and can pull its centre too, which comes out at −3.55 eV, so neither is given as a value.", "Within 1.5 eV of the Fermi level the density of states, per eV and atom and averaged over about 0.1 eV, is highest (2.11) at −0.95 eV. It stays above half of that from −1.38 to −0.68 eV. Unaveraged, it is under 0.002, as in a gap or a very light band, from about +0.58 to +1.18 eV.", "The remaining notes are on the crystal's structure and ground state.", "The magnetic order is undecided, since the lowest states are too close to rank with confidence.", "The ground state's Fermi level lies about 0.5 eV below a gap of about 0.6 eV, with 1 hole between them for every 12 atoms. r²SCAN puts the filled 5f levels of neptunium too high and the empty ones too low, which can close a gap, and then makes its magnetic order unreliable."]}, "run_times": {"this_property": ["Our DFT code, r²SCAN+rVV10 single point with density of states, with its SCF unconverged (24 atoms, 75 k-points, 486-point k-mesh for the density of states, spin-polarised): 17 min on 16 vCPUs (Intel Xeon).", "Our DFT code, r²SCAN+rVV10 single point with density of states (24 atoms, 75 k-points, 486-point k-mesh for the density of states, spin-polarised): 44 min on 32 vCPUs (Intel Xeon).", "Together these used 28 vCPU-hours."]}}